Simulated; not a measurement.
{"step": "MoCp(CO)2(NO)* → MoCp(CO)2* + NO*", "covered_by": "O*, 18 in the cell, or 10.8 a nm²", "abbreviations": {"Cp": "cyclopentadienyl, C5H5"}, "face": "Mo(321)", "about": "Part of a network of reactions for the thermal atomic layer deposition of Mo on itself. The slab was cut from the crystal at rev-vdW-DF2's lattice (a = 3.149 Å), and is 8.2 Å thick, with its lowest 45% of atoms held. It has narrow (110) terraces, between close-packed steps. In rev-vdW-DF2's tests of this slab with Cl, CO and an adatom, a finer k-mesh than the energies' moved an energy of adsorption by up to 0.02 eV (0.9%), a wider cell (where the site was the same) by 0.010 eV (0.5%), and more held layers by 0.007 eV (0.4%), where the percentages are of those energies' mean size.", "method": "Plane-wave PAW DFT in our DFT code. rev-vdW-DF2 made the structures and vibrations, from starts that learned potentials proposed, and r²SCAN+rVV10, optB88-vdW and RPBE are single points on those structures. optB88-vdW is close kin to rev-vdW-DF2, so their agreement shows little. RPBE has no dispersion, so it binds large fragments too weakly, to the slab and to each other. A star marks what is adsorbed. Energies are electronic, with no zero-point energy unless they say so. PET-MAD ran with D3 dispersion. The slab is Mo99, with its lowest 45 atoms held, in a cell of 1.67 nm² by 25 Å, with a dipole correction. Its k-mesh is 2×2 shifted for structures and 2×2 shifted for energies, which are extrapolated from a Gaussian smearing of 0.2 eV. Each energy had a search for lower electronic states. rev-vdW-DF2's also tested for a magnet, and the other methods have spin only where it found one. In a bond or a structure the slab's atoms are marked (s) and the layer's (l), and z is from the slab's highest atom under the layer alone. Atoms count as bonded within 1.22 times the sum of their covalent radii plus 0.1 Å, and hollows of different stacking aren't told apart. Wavenumbers are with the slab held still, so by the reduced mass the stretch of a bond to one of its atoms is too low, by up to about half where that atom is much the lighter. The layer is held still too, so the stretch of a heavy atom's bond to one of its light atoms can be several times too low. The layer's copies are spectators, and whatever the equation names is added to them. Every structure has that same count, which stay whole on the slab but are arranged anew, and its energy is taken against the layer alone, as its own search arranged it, which needn't be the lowest way. What is added can squeeze the spectators into the rest of a small cell, which can cost more than on a wide face at this coverage. Only a metal atom that is added, bare or in a complex, may bond to spectators, and not if one of its ligands is their like. Any other bond to one counts as another species, and so as another step. Whether such a layer would form, or last at a process's temperature, isn't tested here. Each reactant and product is at its lowest found, in a cell of its own with the whole layer. But MoCp(CO)2(NO)* was sought by landing the free molecule, so a lower form may lie behind a barrier. A path may pass through such a form, and the values still count from the given one.", "the_layer_alone_in_rev-vdW-DF2": {"copies_by_their_bonds": {"O to 3 Mo": 18}}, "search": "The learned potential PET-MAD began 18 scans and 40 guesses with the bonds half made, tried tops in 64 further arrangements of the spectators, and refined the lowest. DFT tried 2 of its lowest paths, and a lower one may exist. Moves between sites, of the spectators too, are taken to be faster than the step.", "known_errors": ["Against 15 barriers of small molecules on Ru, Rh, Ir and NiAl, derived from measurements (three are those of functionals that match molecular beams, one of them RPBE), the mean absolute error was 0.41 eV (46% of the mean size) in rev-vdW-DF2, 0.50 (55%) in r²SCAN+rVV10, 0.35 (39%) in optB88-vdW and 0.16 (18%) in RPBE. On average rev-vdW-DF2 put the 7 from the gas 0.56 eV (77%) too low, the 5 splittings on the surface 0.29 eV (31%) too low and the 3 recombinations 0.28 eV (22%) too high. In rev-vdW-DF2, 29 differences between them of over 0.2 eV (0.87 on average) were 58% off, and 86% had the right sign. So rev-vdW-DF2 missed our pass mark (0.2 eV and 25%, with differences under 50% off and 85% right in sign). RPBE met it. Trends between faces are barely tested. No measured case had a halogen, a precursor or a large ligand, or was on Mo or a silicide.", "In all 26 whole reactions that were checked against tabulated enthalpies (of metal halides, carbonyls and RuO₄), all four methods put the way from the gaseous precursor to the film too far uphill, by a mean 1.6 to 1.9 eV a molecule (47% to 57% of the mean size). Their spread doesn't show this error, and how it's shared among the steps is unknown.", "That check is of clean faces. Among spectators only two values were checked, water's binding among O on Ru and CO's barrier to burning among O on Rh (with 0.44 of a layer, against the measured 0.5), and the mean absolute error was 0.18 eV (20% of the mean size) in rev-vdW-DF2, 0.33 (37%) in r²SCAN+rVV10, 0.18 (21%) in optB88-vdW and 0.27 (30%) in RPBE. These are too few for a pass.", "A lower arrangement may exist. A fragment that is no step's reactant has seldom had such a start.", "Of 161 random states and tops on covered faces, a search twice as long from another seed found one lower by over 0.1 eV for 29 (18%), by 1.12 eV at most, and only a higher one for 25. It found one for 1 of the 2 that had none.", "In 14 random cases with no spin in the narrower cells, VASP's r²SCAN+rVV10 gave the saddles' heights over their two ends within 0.008 eV of this program's on average (1.0% of their mean size), and 0.04 eV at worst."], "outcome": "The top is a saddle that was converged on DFT's forces, with a negative curvature along its mode. DFT relaxations from its two sides gave the structures before and after it. Those could stop at 0.05 eV/Å, so either may be a shelf and no true minimum.", "top_above_the_reactants_eV": {"covered": {"rev-vdW-DF2": 0.72, "r²SCAN+rVV10": 0.7, "optB88-vdW": 0.77, "RPBE": 0.8, "range": "0.10 eV, 13% of their mean size (0.07 eV without RPBE)"}}, "top_above_the_free_molecule_eV": {"covered": {"rev-vdW-DF2": -2.4, "r²SCAN+rVV10": -2.94, "optB88-vdW": -2.22, "RPBE": 0.81, "range": "3.75 eV, 179% of their mean size (0.72 eV without RPBE)", "signs": "differ, but only by RPBE's"}}, "entrance": "PET-MAD pressed the molecule through the layer onto the slab and lifted it off in several ways, and DFT relaxed only the highest point of the lowest one or two, with the height of its centre held and springs that keep its bonds from stretching far, which can raise it. A point whose layer then moved by over 0.8 Å is passed over, so the easiest way in may be lower. It lay 3.5 Å from the slab, and at -0.30 eV against the free molecule in rev-vdW-DF2. So no clear barrier over the gas was seen, but the potential may hide one further in.", "rates": {"about": "By transition-state theory, at kT/h over the highest in free energy of the top and the two sides, with no tunnelling, diffusion or count of equivalent paths. Where two fragments meet, a constant is per site, and is to be multiplied by both coverages. The adsorbate's atoms vibrate harmonically on a rigid slab, with imaginary modes and those under 50 cm⁻¹ raised to that, which understates the entropy of what is loosely bound. They leave out the layer's own vibrations and the entropy of its arrangements. The products apart have no energy here, so no rise to them is counted.", "°C": [200, 300, 400], "forward": {"rev-vdW-DF2_zero_point_change_to_the_top_eV": -0.04, "rev-vdW-DF2_prefactor_over_the_top_at_300_°C_per_s": "6.2e+12", "log10_rate_constant_per_s": {"rev-vdW-DF2": [5.4, 6.8, 7.7], "r²SCAN+rVV10": [5.7, 7.0, 7.9], "optB88-vdW": [4.9, 6.3, 7.3], "RPBE": [4.6, 6.1, 7.1], "range": [1.1, 0.9, 0.8], "range_without_RPBE": [0.8, 0.7, 0.6]}}, "from_the_gas": {"about": "Of an ideal gas that is trapped at every collision, and then either leaves or takes this step, on 15 sites a nm². It assumes a free way to where the path begins, which may be a ready hole in the layer, so the real chance may be orders of magnitude lower.", "collisions_per_site_and_s_at_10_Pa": [5100.0, 4700.0, 4300.0], "log10_chance_per_collision_if_the_way_in_is_free": {"rev-vdW-DF2": [0.0, 0.0, 0.0], "r²SCAN+rVV10": [0.0, 0.0, 0.0], "optB88-vdW": [0.0, 0.0, 0.0], "RPBE": [-17.5, -16.0, -14.9], "range": [17.5, 16.0, 14.9], "range_without_RPBE": [0.0, 0.0, 0.0]}}}, "in_rev-vdW-DF2": {"apart": {"MoCp(CO)2(NO)*": "Mo to 5 Mo; C to 2 Mo; O to 2 Mo; C to 4 Mo; O to 3 Mo; N to 3 Mo; O to 1 Mo"}, "along_the_path": {"before": {"eV_against_the_top_on_the_structures_mesh": -0.75, "parting_Mo1–N16_Å": 2.04, "bonded": "Mo to 5 Mo; C to 2 Mo; O to 2 Mo; C to 4 Mo; O to 3 Mo; N to 3 Mo; O to 1 Mo"}, "top": {"eV_against_the_top_on_the_structures_mesh": 0.0, "parting_Mo1–N16_Å": 2.81, "bonded": "Mo to 6 Mo; C to 3 Mo; O to 2 Mo (×2); C to 4 Mo; O to 3 Mo; N to 3 Mo"}, "after": {"eV_against_the_top_on_the_structures_mesh": -0.3, "parting_Mo1–N16_Å": 3.35, "bonded": "Mo to 6 Mo; C to 3 Mo; O to 2 Mo (×2); C to 4 Mo; O to 3 Mo; N to 4 Mo"}}, "at_the_top": {"bonds_to_the_slab_Å": {"Mo1–Mo(s)": [2.92, 2.96, 2.96, 3.1, 3.25, 3.32], "C12–Mo(s)": [2.03, 2.29, 2.7], "O13–Mo(s)": [2.11, 2.27], "C14–Mo(s)": [2.21, 2.25, 2.25, 2.27], "O15–Mo(s)": [2.21, 2.27, 2.29], "N16–Mo(s)": [1.98, 2.03, 2.23], "O17–Mo(s)": [2.12, 2.23]}, "own_bonds_Å": {"Mo1–C2": 2.34, "Mo1–C4": 2.33, "C2–C4": 1.42, "Mo1–C6": 2.35, "C4–C6": 1.43, "Mo1–C8": 2.35, "C6–C8": 1.42, "Mo1–C10": 2.35, "C2–C10": 1.42, "C8–C10": 1.43, "Mo1–C12": 1.97, "C12–O13": 1.33, "Mo1–C14": 2.13, "C14–O15": 1.43, "N16–O17": 1.44}, "bader_charge_e": -2.99, "bader_charges_e": {"Mo1": 1.13, "C2": -0.11, "C4": -0.12, "C6": -0.11, "C8": -0.1, "C10": -0.11, "C12": -0.13, "O13": -1.06, "C14": -0.54, "O15": -1.03, "N16": -0.73, "O17": -0.62}, "work_function_eV": {"the_layer_alone": 5.27, "with_it": 5.33}, "wavenumbers_cm-1": "44i 63 92 105 134 158 193 215 267 303 313 322 331 341 354 368 387 406 440 468 538 573 585 590 593 610 774 819 822 833 844 863 866 928 938 993 1014 1052 1057 1115 1154 1247 1351 1360 1410 1423 3137 3141 3149 3153 3158", "to_the_nearest_spectators_Å": ["C12–O(l) 2.46", "N16–O(l) 2.52", "O17–O(l) 2.78"], "structure_Å": "Mo1 0.00 0.00 1.02; C2 -0.77 -0.94 3.03; H3 -1.26 -1.91 3.03; C4 -1.41 0.32 2.85; H5 -2.47 0.47 2.69; C6 -0.41 1.34 2.91; H7 -0.58 2.41 2.82; C8 0.84 0.71 3.10; H9 1.81 1.21 3.17; C10 0.63 -0.70 3.17; H11 1.40 -1.45 3.31; C12 1.94 -0.12 0.73; O13 3.04 -0.47 1.41; C14 -1.42 -1.24 0.03; O15 -2.20 -2.32 0.54; N16 -1.76 2.13 0.52; O17 -2.72 2.59 1.50; Mo(s) -0.13 -0.83 -1.77; Mo(s) 2.16 0.59 -1.43; Mo(s) -2.19 0.69 -0.84; Mo(s) 0.04 2.35 -0.76; Mo(s) 2.14 -2.00 0.00; Mo(s) -0.14 -3.04 -0.11; Mo(s) 4.51 -0.28 -0.10; Mo(s) -2.53 -2.15 -1.72; Mo(s) -2.54 -4.44 0.01; Mo(s) -2.05 4.04 0.11; Mo(s) -4.38 2.34 0.03; O(l) 3.45 1.62 -0.16; O(l) -3.66 0.47 0.52; O(l) -1.06 4.83 1.47"}}, "notes": ["The clean face's top is no saddle."], "doubts": ["Some of these results are doubtful; see the notes after them."], "notes_on_the_results": {"doubts": ["On PET-MAD 11 of 64 starts of MoCp(CO)2(NO)* on the clean face broke up, so it may split as it lands. Its state is only the lowest that stayed whole."]}, "run_times": ["a search for a fragment's layers with the learned potential PET-MAD (139 atoms): 3,742 s on 16 vCPUs (AMD EPYC).", "anneals by molecular dynamics, and relaxations with a learned potential, and not DFT (117 atoms): 138 s on one shared H100.", "relaxations with a learned potential, and not DFT (117 atoms): 1 s on one shared H100.", "rev-vdW-DF2 relaxation of a slab in our DFT code, 4 runs (117 atoms): 170 to 453 s each on 16 vCPUs (AMD EPYC, Intel Xeon).", "rev-vdW-DF2 single point on a slab in our DFT code, with a search for lower electronic states, 3 runs (117 to 134 atoms): 55 to 1,328 s each on 16 vCPUs (AMD EPYC, Intel Xeon).", "a search for a fragment's poses with the learned potential PET-MAD (116 atoms): 891 s on 16 vCPUs (AMD EPYC).", "a search for a step's saddles with the learned potential PET-MAD, 2 runs (116 to 134 atoms): 1,552 to 2,334 s each on 16 vCPUs (AMD EPYC).", "a search for a fragment's poses among spectators with the learned potential PET-MAD (134 atoms): 1,394 s on 16 vCPUs (AMD EPYC).", "rev-vdW-DF2 search for a saddle and its ends in our DFT code, with the learned potential PET-MAD choosing the steps (134 atoms): 1,584 s on 16 vCPUs (AMD EPYC).", "r²SCAN+rVV10 single point on a slab in our DFT code, with a search for lower electronic states, 2 runs (117 to 134 atoms): 299 to 1,047 s each on 16 vCPUs (AMD EPYC, Intel Xeon).", "optB88-vdW single point on a slab in our DFT code, with a search for lower electronic states, 2 runs (117 to 134 atoms): 70 to 97 s each on 16 vCPUs (AMD EPYC).", "RPBE single point on a slab in our DFT code, with a search for lower electronic states, 2 runs (117 to 134 atoms): 66 to 73 s each on 16 vCPUs (AMD EPYC).", "rev-vdW-DF2 force constants of an adsorbate by finite differences in our DFT code, 3 runs (134 atoms): 1,123 to 2,139 s each on 16 vCPUs (AMD EPYC, Intel Xeon)."]}